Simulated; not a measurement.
{"formula": "Fe4Rh2GaSi", "space_group": "P-4m2", "property": "optical response and colour of a metal", "method": {"name": "r²SCAN", "program": "dft", "known_error": "In our tests on 21 metals, its reflectance near 633 nm missed the measured one by 4 percentage points in the median, but by 19 to 28 in copper, TiN and AuAl₂, and in an earlier test by 38 in VN."}, "notes": ["The spectrum is that of independent particles, without local fields or spin–orbit coupling. The free electrons' damping isn't calculated, but taken as 0.1 eV. The transitions between bands are smeared by 0.1 eV, and their lifetimes, which would smooth peaks and dips, are left out.", "A reflectance is a flat surface's at normal incidence, and the colour is that of its mirror reflection in daylight. They and ε are means over polarisations. The film is free-standing and has that mean ε, and the sunlight is AM1.5G. The sphere is far smaller than the wavelength, and a value for a range is a mean over photon energy. The dip is the lowest clear local minimum from 390 to 750 nm, and its place is only rough.", "These are the figures of the magnetic order that is given, and can change much with that order. The plasma energy and colour can be far off if the moments are false.", "The lowest plasmon is taken as the first energy at which ε₁ rises through zero with an ε₂ under 2, or under 5 if that zero is sharp. The strongest peak of energy loss can lie far higher. Over 8 eV ε₁ often grazes zero, so the plasmon can be many eV wide, and another zero could have counted. Its energy hasn't been tested against measurement.", "The remaining notes are on the crystal's structure and ground state.", "r²SCAN puts the magnetic metals Cr, Fe and Co too low in energy beside many of their compounds, so one that has been made can seem unstable, most of all where that element is among its competing phases.", "r²SCAN can give a metal moments that are too large, or that the real one lacks, and can choose the wrong order."], "structure": {"cell": {"a": 4.119, "c": 5.832}, "sites": [["Fe", "1a", 0, 0, 0], ["Fe", "1c", 0.5, 0.5, 0.5], ["Fe", "2g", 0, 0.5, 0.2555], ["Rh", "2g", 0, 0.5, 0.7413], ["Ga", "1b", 0.5, 0.5, 0], ["Si", "1d", 0, 0, 0.5]], "relaxed_in": "r²SCAN", "starting_structure": "a calculated one from the Open Quantum Materials Database"}, "values": {"unscreened_plasma_energy_of_free_electrons_eV": 4.76, "polarisation_of_plasmon_and_onset": "none, as they are those of the mean ε", "lowest_plasmon_eV": 19.0, "interband_onset_eV": null, "reflectance_percent": {"450 nm": 45, "550 nm": 57, "633 nm": 63, "650 nm": 63}, "permittivity_at_633_nm": {"ε1": -6.1, "ε2": 27}, "dip_in_reflectance": {"wavelength_nm": 440, "reflectance_percent": 45}, "interband_ε2": {"0.5 eV": 38, "0.75 eV": 19, "1 eV": 18, "1.25 eV": 17, "1.5 eV": 29, "2 eV": 24, "3 eV": 19, "5 eV": 8.8}, "plasmonic_quality_−ε1/ε2_at_633_nm": 0.23, "colour_CIELAB": {"L*": 80, "a*": 1, "b*": 10, "C*": 10}, "sunlight_absorbed_by_an_opaque_piece_percent": 42, "daylight_through_a_10_nm_film_percent": 23, "width_of_hyperbolic_range_eV": 0.0, "absorption_of_a_small_sphere_in_water_um2_per_um3": {"400 to 700 nm": 14, "700 to 1350 nm": 4.9}, "mean_interband_ε2_from_800_to_2500_nm": 22}, "ground_state": {"method": "r²SCAN", "program": "dft", "energy_above_hull_meV_per_atom": 66, "magnetic_order": "ferromagnetic"}, "notes_on_the_results": {"notes": ["The free electrons' plasma energy is 4.76 eV (4.7 across c and 4.8 along c). The mean ε₁ first rises through zero at 1.10 eV, but with an ε₂ of 19 that is too damped to count as a plasmon. The lowest zero that is sharp, or has little loss, is the plasmon at 19.00 eV.", "Up to 8 eV, the mean ε₂ of the transitions between bands has local peaks of 35 at 1.7 eV and 20 at 3.0 eV. It is already over 1 at 0.3 eV, the lowest energy that is looked at, so no onset is given. A clear window, in which it stays under 1 just above the plasmon, is looked for only where the plasmon lies under 5 eV.", "Between 0.5 and 5 eV, a small sphere of it in water absorbs with its most prominent peak at 2.72 eV, where its cross-section for each volume is 20 μm² per μm³ and ε is 0.71 + 13i. By 5 eV that cross-section has risen further, to 55. The sphere's plasmon needs ε₁ near −3.5 and a small ε₂."]}, "run_times": {"this_property": ["r²SCAN single point with independent-particle optics (8 atoms, 864 k-points, 130 bands, k·p interpolation between the k-points, spin-polarised): 3.9 min on 4 vCPUs (AMD EPYC)."]}}